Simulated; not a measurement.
{"material": "amorphous SiO₂/largely crystalline HfO₂ with an oxide layer of 75% Ti and 25% Be", "family": "dipole layers between amorphous silica and largely crystalline hafnia", "design": {"dopant": "Ti", "codopant": "Be", "share": 25}, "added_cations_1e14_per_cm2": {"Be": 1.81, "Ti": 5.44}, "method": "Learned potentials made this structure. NEP89 quenched the two films, and PET-MAD relaxed them, and then, with every mass set to 25 u, melted the middle of the stack at 5000 K, held it at 3200 K for 4.5 ps, cooled it to 1400 K in 9 ps and then to 100 K, and relaxed it. r²SCAN at 500 eV (PAW, Γ point, dipole correction) then relaxed it for up to 12 steps, towards 0.12 eV/Å. Atoms tagged 0 stayed where the potentials put them, and those tagged 2 moved as one body. The undoped stacks' and crystalline oxides' values were calculated beforehand in the DFT code, with the same PAW files. A threshold shift is the vacuum step of a blank, which is the same stack with a layer of HfO₂, less this stack's.", "check_against_measurements": "This method missed its check: for six elements, differences between mean shifts were 0.32 V off, where 0.25 was allowed and predicting no change gives 0.44. That supports a large change's direction, and not its size. The other quantities are unchecked. No measured shift was compared for Be. Measured with Ti alone, in other stacks: about +0.25 V for 1 nm of its oxide (Maeng et al., Applied Physics Letters 96, 082905, 2010).", "limits": "There is no silicon channel, gate metal or fixed charge, and the layer was put at the interface by hand. The potentials have no explicit long-range electrostatics. PET-MAD's energies favour large dipoles more than r²SCAN's do, so it probably exaggerates differences between layers. The slab's free faces can set its gap. The melt's height is fixed by an assumed volume for each oxide, which the added thickness mostly repeats.", "note": "This is one small glass. Its step scatters from glass to glass by 0.6 to 1.2 V, depending on the layer, so only the mean of many is a prediction. A state's shares are as the DFT code divides it among the atoms, and another division would give other shares.", "zero_of_the_shifts": "The blank only adds HfO₂ to HfO₂, which should shift nothing, yet its vacuum step lies 0.26 ± 0.05 V from that of the stack with no layer, for an unknown cause. So the zero of these shifts is unsure by about that much, and those from the blank were mostly more negative than the measured ones. This layer's mean shift is negative from the blank and positive from the stack with no layer, so the calculation doesn't show which way it moves a threshold.", "threshold_shift_of_all_cells_V": {"mean": -0.066, "standard_error": 0.066, "cells": 126, "mean_from_the_stack_with_no_layer": 0.199}, "r2SCAN": {"vacuum_step_hafnia_less_silica_eV": -2.423, "slab_gap_eV": 2.65, "highest_filled_state_shares": {"O": 0.95, "Si": 0.0, "Hf": 0.03, "Be": 0.0, "Ti": 0.02}, "lowest_empty_state_shares": {"O": 0.19, "Si": 0.01, "Hf": 0.0, "Be": 0.0, "Ti": 0.79}, "threshold_shift_V": 0.743, "largest_force_left_eV_per_angstrom": 0.112, "dopants": {"Be": {"effective_coordination_number": 2.88, "oxygen_bond_angstrom": 1.546, "share_of_its_oxygens_on_Si": 1.0, "share_of_its_oxygens_on_Hf": 0.0}, "Ti": {"effective_coordination_number": 4.17, "oxygen_bond_angstrom": 1.859, "share_of_its_oxygens_on_Si": 0.38, "share_of_its_oxygens_on_Hf": 0.43}}, "Si_O_Si_bridges": 40, "oxygens_on_one_Si": 16, "O_O_bonds": 0}, "structure_from_the_learned_potentials": {"cell_angstrom": [10.5, 10.5, 29.0], "elements": "O O Si O O Si O Si Si O O O Si O O O O O O O O O O Si O O O O O Si Si O Si Si O O O O Si O O O O Si Si O Si Si Si O O Si Si O Si O O O Si O O O Si O Si O O Si O O O Si O O Hf O O O Hf O Hf O O O O O O Hf O O Hf O O O O O Hf O Hf O Hf O Hf O Hf Hf O Hf Hf Hf O Hf O O Hf O O Hf O Hf O Hf O O O O O O O O Hf Hf O Hf O O O O Hf O Hf O O O O Be O Be O Ti O O O O O O Ti O Ti Ti O O O O Ti Ti", "tags": "1011100100000111101111000110011001011110001000101000001011010010000110101212212112111221121111211222112222122221212121221122122111121112222112121111111111111111111111", "positions_angstrom": [[6.855, 6.926, 11.524], [4.267, 9.809, 8.969], [1.254, 1.125, 11.512], [2.469, 7.754, 15.652], [10.43, 0.404, 11.003], [1.011, 0.326, 6.922], [6.202, 9.382, 7.048], [9.993, 8.95, 15.552], [4.406, 6.244, 7.39], [1.91, 1.123, 5.82], [3.037, 5.492, 7.781], [6.726, 3.792, 5.361], [10.164, 8.204, 6.809], [1.282, 6.622, 9.922], [0.391, 9.544, 14.388], [0.357, 8.561, 12.069], [9.012, 3.626, 11.332], [7.624, 4.59, 7.779], [2.439, 9.066, 10.534], [6.672, 2.448, 17.295], [0.81, 2.515, 12.255], [2.406, 1.157, 10.305], [8.337, 10.475, 8.039], [10.288, 6.881, 9.35], [7.386, 8.302, 9.088], [1.998, 4.094, 9.579], [8.323, 9.193, 11.409], [5.408, 3.419, 7.642], [9.9, 5.67, 8.344], [1.943, 9.038, 12.062], [6.426, 6.098, 12.862], [10.489, 1.35, 7.627], [3.357, 1.663, 6.347], [1.852, 5.308, 10.664], [8.288, 2.269, 6.707], [0.711, 5.007, 11.76], [3.176, 5.64, 11.55], [2.742, 5.571, 14.272], [7.854, 7.889, 10.63], [9.252, 4.658, 5.857], [2.946, 2.609, 7.628], [0.332, 9.541, 6.196], [8.408, 6.936, 16.643], [2.288, 4.052, 7.956], [7.985, 3.82, 6.389], [8.599, 2.178, 9.343], [7.832, 2.825, 10.602], [4.647, 9.438, 7.428], [2.775, 10.264, 9.5], [0.233, 6.815, 6.174], [1.908, 10.267, 8.146], [6.268, 4.406, 8.632], [8.918, 1.454, 7.945], [4.84, 5.424, 6.025], [6.792, 3.429, 15.968], [10.433, 8.205, 8.423], [0.176, 8.792, 17.018], [6.628, 3.799, 10.054], [7.622, 9.087, 7.702], [9.153, 6.914, 10.458], [4.16, 0.255, 6.575], [5.475, 5.844, 8.599], [10.292, 3.81, 12.271], [4.175, 7.852, 7.181], [10.364, 5.351, 6.812], [8.543, 8.26, 6.649], [1.026, 4.237, 6.955], [3.361, 6.382, 13.006], [4.943, 6.626, 13.27], [4.233, 2.712, 5.431], [7.032, 1.948, 11.73], [5.255, 3.833, 6.046], [2.92, 4.756, 19.553], [6.779, 0.796, 23.579], [9.397, 7.761, 18.189], [6.782, 4.296, 23.589], [1.528, 0.794, 23.58], [2.861, 7.438, 19.571], [2.823, 9.537, 23.21], [5.451, 7.999, 15.925], [7.653, 5.721, 19.703], [9.549, 2.544, 21.82], [2.819, 0.658, 19.546], [8.399, 9.537, 18.274], [9.574, 5.888, 18.982], [9.22, 7.796, 23.632], [6.827, 6.043, 21.627], [4.444, 6.118, 19.117], [0.32, 4.602, 15.877], [6.824, 9.546, 21.622], [1.159, 5.933, 19.441], [0.246, 0.984, 19.997], [0.458, 4.002, 20.017], [6.393, 6.05, 18.195], [6.828, 2.553, 21.625], [5.431, 7.866, 19.946], [9.73, 2.408, 19.108], [1.576, 6.04, 21.627], [2.826, 2.54, 23.213], [6.78, 7.797, 23.58], [4.317, 0.753, 18.084], [6.964, 2.376, 14.731], [8.075, 9.543, 23.206], [4.296, 9.539, 21.82], [0.162, 0.794, 22.106], [8.076, 2.542, 23.21], [6.042, 10.228, 17.68], [8.076, 6.043, 23.212], [2.824, 6.038, 23.215], [0.161, 7.793, 22.106], [3.969, 7.79, 23.637], [6.428, 2.613, 19.433], [3.974, 4.288, 23.639], [8.032, 7.733, 19.806], [5.41, 7.79, 22.109], [0.399, 7.987, 19.814], [4.298, 6.041, 21.826], [7.892, 0.544, 17.064], [1.528, 7.79, 23.582], [0.165, 4.294, 22.11], [3.257, 9.48, 17.727], [6.788, 9.37, 19.521], [9.22, 0.791, 23.631], [9.547, 9.544, 21.814], [5.622, 0.696, 19.99], [3.968, 0.785, 23.633], [1.578, 2.55, 21.626], [5.63, 4.51, 15.778], [5.689, 4.522, 20.038], [1.311, 6.194, 17.536], [2.033, 9.23, 19.456], [5.415, 4.293, 22.114], [8.009, 1.265, 19.15], [2.394, 2.752, 19.65], [4.326, 2.624, 18.871], [4.301, 2.543, 21.826], [1.574, 9.541, 21.623], [9.224, 4.291, 23.633], [5.41, 0.791, 22.107], [8.1, 4.427, 16.073], [6.489, 6.342, 16.134], [1.531, 4.293, 23.588], [8.626, 9.837, 15.681], [9.548, 6.043, 21.823], [4.405, 2.157, 13.48], [0.105, 8.289, 13.562], [9.625, 4.39, 13.655], [9.76, 9.636, 11.46], [2.698, 7.887, 12.895], [0.528, 2.826, 16.271], [3.741, 10.032, 14.726], [6.262, 4.466, 12.696], [2.05, 0.113, 12.597], [9.953, 7.373, 14.688], [7.385, 6.275, 14.191], [3.961, 6.079, 17.182], [2.464, 6.047, 16.104], [1.274, 2.727, 17.968], [6.101, 2.723, 13.109], [3.285, 1.294, 14.667], [8.169, 3.756, 19.521], [1.571, 2.008, 15.111], [9.498, 1.949, 17.044], [3.948, 1.56, 16.311], [3.856, 8.807, 16.016], [9.309, 5.492, 15.066]]}, "structure_after_r2SCAN": {"cell_angstrom": [10.5, 10.5, 29.0], "elements": "O O Si O O Si O Si Si O O O Si O O O O O O O O O O Si O O O O O Si Si O Si Si O O O O Si O O O O Si Si O Si Si Si O O Si Si O Si O O O Si O O O Si O Si O O Si O O O Si O O Hf O O O Hf O Hf O O O O O O Hf O O Hf O O O O O Hf O Hf O Hf O Hf O Hf Hf O Hf Hf Hf O Hf O O Hf O O Hf O Hf O Hf O O O O O O O O Hf Hf O Hf O O O O Hf O Hf O O O O Be O Be O Ti O O O O O O Ti O Ti Ti O O O O Ti Ti", "tags": "1011100100000111101111000110011001011110001000101000001011010010000110101212212112111221121111211222112222122221212121221122122111121112222112121111111111111111111111", "positions_angstrom": [[6.831, 6.906, 11.462], [4.267, 9.809, 8.969], [1.262, 1.129, 11.484], [2.294, 7.726, 15.542], [10.456, 0.348, 11.03], [1.011, 0.326, 6.922], [6.202, 9.382, 7.048], [10.209, 9.093, 15.696], [4.406, 6.244, 7.39], [1.91, 1.123, 5.82], [3.037, 5.492, 7.781], [6.726, 3.792, 5.361], [10.164, 8.204, 6.809], [1.285, 6.635, 9.918], [0.671, 9.644, 14.571], [0.422, 8.591, 12.232], [8.977, 3.594, 11.373], [7.624, 4.59, 7.779], [2.412, 9.081, 10.523], [6.579, 2.45, 17.155], [0.808, 2.514, 12.215], [2.412, 1.166, 10.287], [8.337, 10.475, 8.039], [10.288, 6.881, 9.35], [7.386, 8.302, 9.088], [1.993, 4.09, 9.575], [8.347, 9.16, 11.443], [5.408, 3.419, 7.642], [9.9, 5.67, 8.344], [2.004, 9.06, 12.069], [6.449, 6.037, 12.777], [10.489, 1.35, 7.627], [3.357, 1.663, 6.347], [1.849, 5.311, 10.643], [8.288, 2.269, 6.707], [0.69, 5.006, 11.717], [3.179, 5.637, 11.523], [2.637, 5.599, 14.191], [7.861, 7.89, 10.62], [9.252, 4.658, 5.857], [2.946, 2.609, 7.628], [0.332, 9.541, 6.196], [8.342, 6.862, 16.509], [2.288, 4.052, 7.956], [7.985, 3.82, 6.389], [8.599, 2.178, 9.343], [7.816, 2.81, 10.593], [4.647, 9.438, 7.428], [2.777, 10.269, 9.488], [0.233, 6.815, 6.174], [1.908, 10.267, 8.146], [6.268, 4.406, 8.632], [8.918, 1.454, 7.945], [4.84, 5.424, 6.025], [6.808, 3.392, 15.829], [10.433, 8.205, 8.423], [0.262, 9.054, 17.27], [6.63, 3.802, 10.052], [7.622, 9.087, 7.702], [9.168, 6.922, 10.47], [4.16, 0.255, 6.575], [5.475, 5.844, 8.599], [10.293, 3.808, 12.253], [4.175, 7.852, 7.181], [10.364, 5.351, 6.812], [8.543, 8.26, 6.649], [1.026, 4.237, 6.955], [3.375, 6.367, 12.976], [4.973, 6.516, 13.282], [4.233, 2.712, 5.431], [6.996, 1.882, 11.665], [5.255, 3.833, 6.046], [2.708, 4.683, 19.424], [6.592, 0.733, 23.402], [9.304, 7.672, 18.095], [6.595, 4.233, 23.412], [1.341, 0.731, 23.402], [2.644, 7.399, 19.298], [2.637, 9.474, 23.033], [5.278, 7.844, 15.896], [7.414, 5.664, 19.515], [9.362, 2.481, 21.642], [2.578, 0.551, 19.269], [8.25, 9.447, 18.133], [9.35, 5.79, 18.87], [9.034, 7.733, 23.454], [6.64, 5.98, 21.45], [4.195, 6.044, 18.921], [0.414, 4.68, 15.798], [6.637, 9.483, 21.444], [0.968, 5.874, 19.282], [0.064, 0.963, 19.806], [0.272, 3.934, 19.845], [6.156, 5.978, 17.972], [6.641, 2.49, 21.448], [5.268, 7.78, 19.758], [9.554, 2.399, 18.954], [1.389, 5.977, 21.45], [2.639, 2.477, 23.036], [6.593, 7.734, 23.403], [4.158, 0.675, 17.902], [6.976, 2.308, 14.62], [7.888, 9.48, 23.028], [4.109, 9.476, 21.642], [-0.025, 0.731, 21.928], [7.89, 2.479, 23.032], [5.922, 10.203, 17.494], [7.889, 5.98, 23.035], [2.638, 5.975, 23.037], [-0.026, 7.73, 21.929], [3.782, 7.727, 23.46], [6.244, 2.553, 19.268], [3.787, 4.226, 23.462], [7.866, 7.647, 19.613], [5.223, 7.728, 21.932], [0.189, 7.87, 19.745], [4.112, 5.978, 21.649], [7.794, 0.506, 16.957], [1.341, 7.727, 23.405], [-0.022, 4.23, 21.932], [3.162, 9.401, 17.492], [6.618, 9.293, 19.34], [9.034, 0.728, 23.453], [9.36, 9.481, 21.637], [5.442, 0.621, 19.806], [3.782, 0.722, 23.455], [1.392, 2.487, 21.449], [5.663, 4.482, 15.576], [5.484, 4.462, 19.856], [0.846, 6.512, 17.43], [1.71, 9.176, 19.014], [5.228, 4.23, 21.936], [7.853, 1.207, 18.985], [2.218, 2.658, 19.481], [4.142, 2.541, 18.709], [4.114, 2.48, 21.649], [1.387, 9.478, 21.446], [9.037, 4.228, 23.456], [5.223, 0.728, 21.93], [8.148, 4.363, 15.95], [6.449, 6.302, 15.963], [1.344, 4.23, 23.41], [8.784, 9.858, 15.668], [9.362, 5.98, 21.646], [4.354, 2.118, 13.381], [0.317, 8.379, 13.747], [9.673, 4.4, 13.657], [9.785, 9.595, 11.535], [2.828, 7.921, 12.856], [0.415, 2.836, 16.114], [3.786, 9.996, 14.548], [6.31, 4.41, 12.631], [2.101, 0.154, 12.588], [10.116, 7.497, 14.861], [7.478, 6.259, 14.06], [3.491, 5.789, 17.073], [2.066, 5.998, 15.985], [1.14, 2.721, 17.79], [6.065, 2.665, 13.028], [3.191, 1.222, 14.493], [7.958, 3.701, 19.386], [1.458, 2.004, 14.997], [9.369, 1.951, 16.906], [3.8, 1.516, 16.148], [3.719, 8.733, 15.809], [9.278, 5.56, 15.017]]}, "run_times": ["melt and quench of 2 cells with the learned potential PET-MAD, 64 runs (166 atoms): 2,324 to 5,666 s each on 4 vCPUs (AMD EPYC, Intel Xeon).", "r²SCAN relaxation, 128 runs (166 atoms): 115 to 806 s each on 16 vCPUs (AMD EPYC, Intel Xeon).", "HSE06 single point, 4 runs (166 atoms): 637 to 804 s each on 16 vCPUs (AMD EPYC, Intel Xeon)."]}